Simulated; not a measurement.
{"formula": "SrTe", "space_group": "Fm-3m", "property": "the gap and the moments in a hybrid functional", "method": {"name": "a hybrid functional, starting from the crystal as relaxed in r²SCAN+rVV10", "program": "dft", "settings": {"hybrid": "B3LYP"}, "run_in": "B3LYP", "as_run": ["The DFT code calculated the crystal as relaxed in r²SCAN+rVV10, with no atom moved, in B3LYP, which has 20% exact exchange at every range, with parameters fitted to molecules."], "in_general": "Bands and any moments are made self-consistent in the hybrid from the ground state's magnetic order, with atoms held and without spin–orbit coupling. The less a crystal screens, the more exact exchange it needs. In our tests against 125 nonmagnetic solids' measured gaps, HSE06 was mostly nearer where PBE0 gave under 5 eV, which averaged 0.5 too wide. PBE0 was nearer above. Beyond 6.5 eV both fell short. The DFT code gives the levels and the moments, and our own scripts find the band edges among them.", "caveats": ["Spin–orbit coupling, which is left out, may narrow this gap. In our tests on 257 tellurides, pooled over methods from PBE and r²SCAN to hybrids and G₀W₀, it took 0.2 eV off the gap in the median, and up to 0.6."]}, "notes": ["The DFT code calculated the crystal as relaxed in r²SCAN+rVV10, with no atom moved, in B3LYP, which has 20% exact exchange at every range, with parameters fitted to molecules."], "structure": {"cell": {"a": 6.666}, "sites": [["Sr", "4a", 0, 0, 0], ["Te", "4b", 0.5, 0.5, 0.5]], "relaxed_in": "r²SCAN+rVV10", "starting_structure": "a calculated one from the Materials Project"}, "values": {"band_gap_by_B3LYP_in_eV": 2.98}, "notes_on_the_results": {"notes": ["Band gap (B3LYP): 2.98 eV, indirect, from Γ to X. The least direct gap is 3.77 eV, at X. Spin–orbit coupling, which is left out, may narrow this gap. In our tests on 257 tellurides, pooled over methods from PBE and r²SCAN to hybrids and G₀W₀, it took 0.2 eV off the gap in the median, and up to 0.6. r²SCAN+rVV10's own gap is 2.08 eV, and its least direct gap is 2.83 eV."]}, "run_times": {"this_calculation": ["B3LYP single point with band energies (2 atoms, 5×5×5 k-mesh, bands at 1 k-point): 3 s on 16 vCPUs (AMD EPYC)."]}}